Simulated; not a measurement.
{"formula": "SrMg2ZnGe", "space_group": "I4mm", "property": "orbital make-up of the electronic states", "method": {"name": "r²SCAN, with Löwdin's projections of the states", "program": "our DFT code", "known_error": "In our tests on 61 crystals, our DFT code and VASP agreed within 0.05 eV on a centre and 1 point on a share nine times in ten, but another choice of orbitals often changes a share by 10 to 60% of itself, and typically moves a centre by 0.1 eV, or by 0.3 for an early metal's d and 0.7 for a metal's p."}, "notes": ["Our DFT code projects the states on free atoms' orbitals, made orthogonal by Löwdin's method, and our own script averages over energy, so counts and shares are approximate.", "A shell's centre is the mean energy of the middle 80% of its filled states, over all its element's atoms, and its marks are the means around their 10% and 90% points. Its count includes its share of the bonds, so a formally empty shell has one too.", "In our tests against measurement (in arXiv:1505.05245 and arXiv:2007.11150), r²SCAN put the d states of Zn and Cd 1.6 to 3.2 eV too high.", "Energies are from the Fermi level, and states are counted down to −17 eV. A shell may have gaps between its marks, so its centre is a mean and needn't be a level. Weight in a distant band can pull a mark far out, and the centre too.", "Densities of states are of both spins, and are converged to about 5%, except beside narrow peaks and in dips. Those at the Fermi level are averaged over about 0.1 eV, so beside a steep edge they take in its tail.", "The empty d shell of Sr is projected on for the shares, and not for the counts.", "The d shell of Sr is wide enough to take in part of the neighbours' states, so its weight at the Fermi level can be too high."], "caution": "Some of these results are doubtful; see the notes after them.", "structure": {"cell": {"a": 4.439, "c": 11.889}, "sites": [["Sr", "2a", 0, 0, 0], ["Mg", "4b", 0, 0.5, 0.2411], ["Zn", "2a", 0, 0, 0.39], ["Ge", "2a", 0, 0, 0.6012]], "relaxed_in": "r²SCAN", "starting_structure": "a calculated one from the Open Quantum Materials Database"}, "values": {"filled_shells": {"Zn 3d": {"electrons_per_atom": 10.0, "centre_eV": -7.29, "lower_mark_eV": -7.3, "upper_mark_eV": -7.2}, "Ge 4s": {"electrons_per_atom": 1.8, "centre_eV": -8.22, "lower_mark_eV": -9.1, "upper_mark_eV": -3.8}, "Ge 4p": {"electrons_per_atom": 4.4, "centre_eV": -1.96, "lower_mark_eV": -4.0, "upper_mark_eV": -0.6}}, "states_at_the_fermi_level_per_eV_per_atom": 0.3, "mean_states_per_eV_per_atom_in_ranges_from_the_fermi_level": {"−1.5 to 0 eV": 0.5, "−0.3 to 0 eV": 0.34, "0 to 0.3 eV": 0.25, "0 to 1.5 eV": 0.31}, "shares_at_the_fermi_level_percent": {"Sr 4d": 27, "Ge 4p": 20, "Ge 4s": 1, "the rest": 51}, "states_at_the_fermi_level_per_eV_per_atom_of_its_element": {"Sr 4d": 0.41, "Zn 3d": 0.005, "Ge 4s": 0.019, "Ge 4p": 0.31}}, "ground_state": {"method": "r²SCAN", "program": "our DFT code", "energy_above_hull_meV_per_atom": 30, "magnetic_order": "none"}, "notes_on_the_results": {"notes": ["Within 1.5 eV of the Fermi level the density of states, per eV and atom and averaged over about 0.1 eV, is highest (0.74) at −0.80 eV. It stays above half of that from −1.98 to −0.28 eV, which reaches beyond those 1.5 eV. Within 1.5 eV of the Fermi level it is lowest (0.21) at +0.50 eV.", "The rest of the states lies in shells that aren't named, such as most elements' outer s, or in no orbital, as between the atoms. At the Fermi level it is so large that the named shells are a poor description. Most metals' empty p shells aren't projected on, so their neighbours' counts and shares take in part of that weight."]}, "run_times": {"this_property": ["Our DFT code, r²SCAN single point with density of states, 2 runs (5 atoms, 9×9×9 k-mesh, 16×16×16 k-mesh for the density of states): 16 to 18 s each on 16 vCPUs (AMD EPYC).", "Of these, the runs added for the analysis of the shells (methods run: r²SCAN) used 4.8 vCPU-minutes.", "Of these, the runs added for the analysis of the Fermi level (methods run: r²SCAN) used 4.3 vCPU-minutes.", "A calculation may also rest on runs that weren't added for it."]}}